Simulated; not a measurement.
{"formula": "C14H15NOS", "space_group": "Pc", "property": "refractive index and optical absorption", "method": {"name": "r²SCAN+rVV10 by independent particles, moved to HSE06's gap, without excitons, local fields, phonons or spin–orbit coupling", "program": "dft", "known_error": "In our tests on three crystals of molecules or rare-gas atoms the refractive index was 6 to 9% too high, partly because their relaxed cells are denser than the measured ones."}, "notes": ["Local fields, which are strong in a molecule or a molecular ion, would lower the index most along its bonds, and can halve the birefringence, though they hardly changed a carbonate's.", "The onsets rest on HSE06's gap, which is too narrow in such crystals, and leave out excitons, which lower a real edge and so take back much of that error, or reverse it. In our two tests, that gap lay 0.3 and 0.4 eV above the measured edge of absorption.", "Coordinates of k are in the reciprocal axes of the conventional cell.", "The remaining notes are on the crystal's structure and ground state.", "In a crystal of molecules, the gap in r²SCAN+rVV10 was typically 35 to 45% narrower than by G₀W₀ in our tests."], "values": {"refractive_index_at_long_wavelengths": 1.79, "electronic_permittivity": 3.21, "refractive_index_at_589_nm": 1.84, "refractive_index_at_589_nm_by_polarisation": {"at 5° from c": 1.71, "along b": 1.83, "nearly perpendicular to the bc plane": 1.97}, "birefringence_at_long_wavelengths": 0.222, "birefringence_at_589_nm": 0.254, "abbe_number": 22, "onset_of_direct_absorption_at_1_per_μm_eV": 4.53, "onset_above_band_gap_eV": 0.04, "onset_of_direct_absorption_at_10_per_μm_eV": 4.64, "direct_absorption_at_589_nm_per_μm": 0, "efficiency_of_an_ideal_solar_cell_0.5_μm_thick_by_direct_absorption_percent": 0.0}, "structure": {"cell": {"a": 12.583, "b": 5.703, "c": 8.365, "beta": 90.42}, "sites": [["C", "2a", 0, 0.028, 0], ["C", "2a", 0.0378, 0.3488, 0.6521], ["C", "2a", 0.0693, 0.125, 0.6039], ["C", "2a", 0.103, 0.486, 0.7486], ["C", "2a", 0.1692, 0.0461, 0.6534], ["C", "2a", 0.2022, 0.4035, 0.7993], ["C", "2a", 0.2352, 0.182, 0.7496], ["C", "2a", 0.4813, 0.2572, 0.1112], ["C", "2a", 0.52, 0.0857, 0.0073], ["C", "2a", 0.5481, 0.4357, 0.1658], ["C", "2a", 0.6244, 0.095, 0.9563], ["C", "2a", 0.6528, 0.4434, 0.1144], ["C", "2a", 0.6918, 0.2744, 0.0092], ["C", "2a", 0.8915, 0.0855, 0.0704], ["H", "2a", 0.0426, 0.1904, 0.9746], ["H", "2a", 0.0766, 0.3423, 0.2872], ["H", "2a", 0.1968, 0.1241, 0.1142], ["H", "2a", 0.2333, 0.3228, 0.4475], ["H", "2a", 0.313, 0.1167, 0.7847], ["H", "2a", 0.3117, 0.4476, 0.9751], ["H", "2a", 0.356, 0.3373, 0.2462], ["H", "2a", 0.4671, 0.0531, 0.4674], ["H", "2a", 0.5183, 0.4311, 0.7468], ["H", "2a", 0.6539, 0.0366, 0.374], ["H", "2a", 0.7047, 0.4166, 0.6554], ["H", "2a", 0.8423, 0.0712, 0.5816], ["H", "2a", 0.8983, 0.1665, 0.1885], ["H", "2a", 0.9609, 0.4165, 0.6144], ["H", "2a", 0.9864, 0.0562, 0.3842], ["O", "2a", 0.3771, 0.2445, 0.1498], ["N", "2a", 0.2716, 0.4561, 0.3916], ["S", "2a", 0.8235, 0.2914, 0.9365]], "relaxed_in": "r²SCAN+rVV10", "starting_structure": "a measured one from the Crystallography Open Database"}, "ground_state": {"method": "r²SCAN+rVV10", "program": "dft", "energy_above_hull_meV_per_atom": 151, "magnetic_order": "none"}, "notes_on_the_results": {"notes": ["Every transition is moved up by 0.82 eV, which makes the least direct gap 4.49 eV, as in HSE06. That is also its band gap.", "The transition across r²SCAN+rVV10's least direct gap, at the zone-boundary point k = (0.5, 0, 0), is weak: its Kane energy 2|p|²/m is 0.08 eV, as a mean over polarisations. The first transition at that point whose mean Kane energy is 1 eV or more lies 0.55 eV higher.", "Some polarisation reaches 1 per μm at 4.52 eV, and at 4.61 eV all of them do, a spread of 0.09 eV. The first polarisation lies at 10° from a and the last nearly perpendicular to the ab plane, 88° apart.", "Up to 11 eV, the mean ε₂, smoothed by 0.1 eV, has peaks of 4.0 at 5.5 eV and 4.4 at 6.2 eV.", "The remaining notes are on the crystal's structure and ground state.", "Its volume ends 5% smaller than in the measured structure from which it began. The calculation leaves out thermal and zero-point expansion."]}, "run_times": {"this_property": ["HSE06 single point with band energies (64 atoms, 12 k-points, bands at 8 k-points): 71 s on 16 vCPUs (Intel Xeon).", "r²SCAN+rVV10 single point with independent-particle optics (64 atoms, 32 k-points, 16-point k-mesh for the optics, 237 bands, k·p interpolation between the k-points): 55 s on 16 vCPUs (Intel Xeon).", "r²SCAN+rVV10 single point with independent-particle optics (64 atoms, 32 k-points, 1 k-point for the optics, 95 empty bands): 33 s on 16 vCPUs (AMD EPYC).", "Together these used 42 vCPU-minutes."]}}